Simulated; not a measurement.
{"formula": "BaLaAuTe3", "space_group": "Cmcm", "property": "phonon spectrum", "method": {"name": "harmonic phonons by finite displacements in r²SCAN+rVV10", "program": "Our DFT code for the forces and phonopy 4.13 for the interpolation, with our own scripts for the force constants and sums", "known_error": "In our tests of r²SCAN, 11 of 136 crystals with a measured structure had an imaginary mode, and in 7 crystals whose lowest mode was at 20i to 73i cm⁻¹, VASP's lay within 9 cm⁻¹ of it."}, "notes": ["The force constants are from frozen waves at 6 distinct wavevectors, on a superlattice that is at least 9 Å across.", "The LO–TO splitting is from Born charges and ε∞ found by perturbation theory in our DFT code with r²SCAN.", "The optical frequencies at Γ are without the shift of the longitudinal modes.", "The zone's boundary is listed only where a wave doubles the cell.", "The dispersion's lines are in the reciprocal axes of the conventional cell, and run from Γ up to the wave that doubles the primitive cell. A point with * is interpolated, which is least sure for the lowest branches, and can make a real mode imaginary. At ζ = 0 the longitudinal modes have their shift for that direction. On a superlattice under 10 Å across, a low mode with * can be off by half or more, as one was in our test of HfVGe.", "A negative frequency is an imaginary one.", "Wavevectors q are in the reciprocal axes of the conventional cell. After ≡ comes the shortest equivalent one.", "The values leave out spin–orbit coupling.", "The remaining notes are on the crystal's structure and ground state.", "Without spin–orbit coupling, a narrow gap in r²SCAN+rVV10 of a compound of Sb, Te, Hg or Tl can be too wide as well as too narrow.", "With spin–orbit coupling a gap in r²SCAN+rVV10 is usually too narrow, so it needn't be nearer the real one than the gap without."], "caution": "Some of these results are doubtful; see the notes after them.", "values": {"has_imaginary_modes": true, "most_imaginary_frequency_cm-1": -7, "most_imaginary_at": "q = (1, 0, 0) ≡ (0, 1, 0)", "highest_frequency_cm-1": 164, "optical_frequencies_at_gamma_cm-1": [20, 21, 29, 40, 40, 40, 44, 50, 54, 60, 66, 78, 83, 84, 93, 94, 101, 104, 105, 106, 107, 109, 109, 113, 113, 122, 122, 129, 130, 134, 140, 143, 144], "highest_longitudinal_frequency_at_gamma_cm-1": 164, "frequencies_at_zone_boundary_cm-1": {"q = (1, 0, 0) ≡ (0, 1, 0)": [-7, 9, 21, 30, 33, 35, 36, 36, 41, 45, 47, 54, 62, 70, 71, 75, 89, 91, 92, 105, 106, 108, 108, 108, 109, 111, 112, 115, 118, 124, 129, 130, 136, 141, 144, 155], "q = (0, 0, 1/2)": [16, 16, 18, 18, 29, 29, 32, 32, 44, 44, 62, 62, 70, 70, 71, 71, 82, 82, 97, 97, 104, 104, 110, 110, 111, 111, 113, 113, 122, 122, 127, 127, 140, 140, 157, 157], "q = (1, 0, 1/2) ≡ (0, 1, 1/2)": [16, 16, 28, 28, 32, 32, 38, 38, 40, 40, 59, 59, 67, 67, 69, 69, 91, 91, 92, 92, 106, 106, 110, 110, 112, 112, 113, 113, 117, 117, 125, 125, 147, 147, 151, 151], "q = (1/2, 1/2, 0)": [31, 33, 34, 34, 36, 37, 42, 48, 54, 56, 65, 65, 68, 68, 74, 87, 87, 93, 101, 106, 107, 109, 111, 116, 117, 118, 120, 121, 124, 125, 126, 126, 133, 137, 140, 142], "q = (1/2, 1/2, 1/2)": [32, 32, 35, 35, 36, 36, 48, 48, 62, 62, 67, 67, 68, 68, 73, 73, 90, 90, 101, 101, 108, 108, 114, 114, 117, 117, 119, 119, 124, 124, 125, 125, 139, 139, 142, 142]}, "dispersion_cm-1": {"(ζ, 0, 0)": {"ζ = 0": [0, 0, 0, 20, 21, 29, 40, 40, 40, 43, 50, 54, 60, 66, 78, 83, 83, 93, 94, 101, 105, 105, 106, 107, 109, 109, 113, 122, 122, 129, 130, 134, 140, 143, 144, 150], "ζ = 1/2*": [31, 33, 34, 34, 36, 37, 42, 48, 54, 56, 64, 67, 68, 68, 74, 80, 93, 97, 97, 106, 108, 108, 111, 117, 117, 118, 120, 121, 124, 125, 126, 126, 133, 137, 140, 142], "ζ = 1": [-7, 9, 21, 30, 33, 35, 36, 36, 41, 45, 47, 54, 62, 70, 71, 75, 89, 91, 92, 105, 106, 108, 108, 108, 109, 111, 112, 115, 118, 124, 129, 130, 136, 141, 144, 155]}, "(0, ζ, 0)": {"ζ = 0": [0, 0, 0, 20, 21, 29, 40, 40, 40, 43, 51, 54, 60, 66, 78, 83, 89, 93, 101, 102, 104, 105, 106, 107, 109, 109, 113, 113, 122, 125, 129, 130, 134, 143, 143, 157], "ζ = 1/2*": [7, 14, 18, 26, 28, 30, 36, 36, 40, 44, 47, 54, 61, 63, 74, 86, 88, 92, 96, 102, 104, 107, 107, 108, 109, 110, 114, 116, 117, 123, 130, 130, 139, 140, 143, 156], "ζ = 1": [-7, 9, 21, 30, 33, 35, 36, 36, 41, 45, 47, 54, 62, 70, 71, 75, 89, 91, 92, 105, 106, 108, 108, 108, 109, 111, 112, 115, 118, 124, 129, 130, 136, 141, 144, 155]}, "(0, 0, ζ)": {"ζ = 0": [0, 0, 0, 20, 21, 30, 40, 40, 41, 43, 50, 54, 60, 66, 78, 83, 84, 93, 94, 101, 104, 105, 107, 109, 109, 113, 113, 119, 122, 122, 129, 130, 138, 140, 144, 164], "ζ = 1/4*": [7, 11, 19, 20, 22, 27, 38, 38, 43, 46, 48, 59, 64, 67, 76, 83, 83, 87, 94, 100, 104, 104, 109, 109, 110, 112, 112, 118, 120, 123, 127, 128, 139, 142, 149, 162], "ζ = 1/2": [16, 16, 18, 18, 29, 29, 32, 32, 44, 44, 62, 62, 70, 70, 71, 71, 82, 82, 97, 97, 104, 104, 110, 110, 111, 111, 113, 113, 122, 122, 127, 127, 140, 140, 157, 157]}}, "density_of_states": {"bin_width_cm-1": 10, "percent_of_modes": [0, 1, 4, 13, 6, 5, 7, 5, 5, 8, 11, 10, 13, 5, 5, 1, 0], "percent_imaginary": "<0.1"}, "mean_frequency_cm-1": null, "zero_point_energy_meV_per_atom": null, "vibrational_entropy_J_per_K_mol_atoms": null, "isochoric_heat_capacity_J_per_K_mol_atoms": null}, "structure": {"cell": {"a": 4.558, "b": 15.025, "c": 11.762}, "sites": [["Ba", "4c", 0, 0.2461, 0.25], ["La", "4a", 0, 0, 0], ["Au", "4c", 0, 0.5333, 0.25], ["Te", "4c", 0, 0.92, 0.25], ["Te", "8f", 0, 0.3553, 0.5614]], "relaxed_in": "r²SCAN+rVV10", "starting_structure": "a calculated one from the Alexandria database"}, "ground_state": {"method": "r²SCAN+rVV10", "program": "our DFT code", "energy_above_hull_meV_per_atom": 0, "magnetic_order": "none"}, "notes_on_the_results": {"notes": ["There are imaginary modes at 1 of the 6 wavevectors that were calculated. The lowest calculated mode is 7i cm⁻¹ at the zone-boundary point q = (1, 0, 0) ≡ (0, 1, 0). It has 45% of its kinetic energy on Te, 29% on Ba and 24% on La, and moves the atoms mostly along c. So the crystal would probably distort at 0 K, unless zero-point motion prevents it. Heat can make such a structure stable, which harmonic phonons can't show.", "The sums over the modes don't count as values, since they need every mode to be real. With every imaginary mode taken as a real one of the same size, the sums over the zone give a mean frequency of 87 cm⁻¹, a zero-point energy of 16.1 meV per atom, and at 298 K an entropy of 50.2 and a heat capacity of 24.5 J/(K·mol of atoms)."]}, "run_times": {"this_property": ["Our DFT code, r²SCAN+rVV10 single point (12 atoms, 80 k-points): 33 s on 4 vCPUs (AMD EPYC).", "Our DFT code, r²SCAN+rVV10 single point, 55 runs: from 14 s (12 atoms, 80 k-points) to 53 s (24 atoms, 40 k-points) on 16 vCPUs (AMD EPYC), summing to 31 min.", "Our DFT code, r²SCAN DFPT permittivity and Born charges with their ground state (12 atoms, 81 k-points, further k-points of its own for the field's response): 95 s on 16 vCPUs (AMD EPYC).", "phonopy, phonon spectrum and thermal properties from given force constants (12 atoms): 3 s on 4 vCPUs (AMD EPYC).", "phonopy, phonon density of states from given force constants (12 atoms): 2 s on 4 vCPUs (AMD EPYC).", "phonopy, phonon dispersion from given force constants (12 atoms): 2 s on 4 vCPUs (AMD EPYC).", "Together these used 8.8 vCPU-hours."]}}